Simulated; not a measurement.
{"property": "hyperfine couplings of a paramagnetic defect, as ESR and ENDOR would see them", "host": "4H-SiC", "formula": "SiC", "defect": "As on a site of Si next to a vacancy of C", "symbol": "As_Si–v_C", "charge": 2, "spin_S": "1/2", "lies_on": "the hexagonal site of C and the hexagonal site of Si", "method": "Every coupling is calculated by DFT, and not measured, in the plane-wave PAW program VASP 6.6.1 (a patched build), with the tensors as in Szász, Hornos, Marsman and Gali (Phys. Rev. B 88, 075202). Each is under its method's name: the screened hybrid HSE06; DD-PBE0, an unscreened hybrid with a share of 1/ε∞ = 0.151 of exact exchange (with ε∞ from r²SCAN in our DFT code); the meta-GGA r²SCAN; or the GGA PBEsol. With less exact exchange a trapped carrier tends to spread further. The cell has 160 sites, on r²SCAN's lattice from our DFT code, with the Γ point alone, a cutoff of 400 eV and the PAW files As_GW, C and Si_GW. The starting structure and the spin came from an earlier search over sites, shapes and spins, in r²SCAN and HSE06 in our DFT code. HSE06 relaxed it at that spin, aiming at forces under 0.05 eV/Å. Each method was then made self-consistent at that one structure and spin, from HSE06's orbitals. To show the one k-point's error, which is probably smaller in the hybrids, PBEsol was also run on a 2×2×2 Monkhorst–Pack mesh. The contact term includes VASP's perturbative term for the core's polarisation at C, which VASP finds with a GGA's potential in every method. It leaves out the frozen core's polarisation at As and Si. The calculation is scalar-relativistic, with no spin–orbit coupling, and so has no g shift and no orbital term. It has no vibrations either. Nuclear spins, moments and abundances are from EasySpin's table, after Stone (IAEA INDC(NDS)-0658 and 0650).", "lab_check": "For nuclei other than transition-metal guests' own, the method passed its check against 73 measured couplings of 45 centres: HSE06's median error in a coupling's size was 7%, with 65 within 30%. DD-PBE0's was 7%, r²SCAN's 10% and PBEsol's 19%. HSE06's median error in 16 measured quadrupole couplings' sizes was 8%, and 58 of 71 centres had the point group of their source's model. Signs weren't checked, and many of the measured values were read from abstracts or from others' tables. Another 8 measured centres have no finished calculation.", "known_error": "In tests in HSE06 on a few centres, the largest coupling of the atom with the most spin changed by up to 7% in a cell twice as large (5 centres, in SiC, AlN, Si₃N₄ and HfO₂), by up to 3% with a higher cutoff and finer grids (9 centres), and by under 1% when relaxed further (10). In the first two of those tests, weaker couplings changed by up to 11% and 6%. All of those were at the Γ point. For five more centres in smaller cells of InGaZnO₄, In₂O₃ and ZnO, three of them at a mean-value point, the higher cutoff and finer grids changed none by over 4%. In narrower gaps the spin reaches further, and the errors are larger: for Se⁺ in Si, in PBEsol, 512 sites on a mesh changed the nearest Si's coupling by about 20%, and a weaker one by over a factor of two. Each PAW file was tested on a few small radicals or free ions, against all-electron X2C in PySCF in the same functional, with the coupling's operator by our own code. Each isotope below has VASP's error in a for the worst test with s-like spin, and for the worst with pure p or d spin, whose a comes from polarisation alone, where there was such a test. Those errors are percentages of the all-electron HSE06 value, and a positive one lies on the side away from zero. With p or d spin, much of r²SCAN's and PBEsol's difference from HSE06 in a is this error in the core's treatment, so b and the atoms' spins compare the functionals more fairly. The field gradients weren't tested in that way. Quadrupole couplings of B, Zn, Ga, Ge and In may be somewhat off. Searching 61 defects again, with three times the random moves, found a lower state at 7 of their 183 stable charges (4%).", "definitions": "Couplings are for H = S·A·I, with the state's whole spin S, and include the sign of the isotope's magnetic moment. The isotropic part a is the contact term. The axial part b is half of the dipolar principal value of largest size, so an axial tensor has a + 2b along its axis and a − b across it. At g = 2, 28.0 MHz splits a line by 1 mT. Vzz is the electric field gradient's principal value of largest size, and η is |Vxx − Vyy|/|Vzz|. In the methods other than HSE06, b and Vzz are from the principal values whose axes lie nearest to HSE06's. An atom's spin is the net spin, in electrons, of all the space that is nearer to it than to any other atom, so a vacancy's is shared among its neighbours. The parts by angular momentum are those within its PAW sphere, which misses much of a diffuse orbital and can take in some of a neighbour's. Places are in Å from the defect's middle. They and the axes are in the Cartesian frame of the primitive cell below. A small v is a vacancy.", "structure_in_HSE06": {"in_words": "One As lies on a 4-fold site of Si, with 3 C at 1.95 Å. A 4-fold site of C is empty, 1.86 Å from the As.", "atoms_as_element_x_y_z_spin": ["As 0.00 0.00 -0.93 0.22", "C 0.00 1.82 -1.63 0.05", "C 1.57 -0.91 -1.63 0.05", "C -1.57 -0.91 -1.63 0.05", "Si 0.00 1.89 1.63 0.12", "Si -1.64 -0.95 1.63 0.12", "Si 1.64 -0.95 1.63 0.12"]}, "spin_on_all_atoms_by_element": {"HSE06": {"As": 0.23, "C": 0.31, "Si": 0.46}, "DD-PBE0": {"As": 0.22, "C": 0.32, "Si": 0.46}, "r²SCAN": {"As": 0.22, "C": 0.32, "Si": 0.46}, "PBEsol": {"As": 0.2, "C": 0.36, "Si": 0.44}, "PBEsol on the mesh": {"As": 0.2, "C": 0.35, "Si": 0.45}}, "isotopes": {"⁷⁵As": {"I": "3/2", "γ/2π_MHz/T": 7.315, "Q_barn": 0.314, "natural_abundance_percent": 100.0, "tests_on_radicals": {"with s-like spin": {"all_electron_a_in_HSE06_MHz": 1127, "VASP's_error_percent": {"HSE06": 2, "r²SCAN": -3, "PBEsol": 3}}, "with pure p spin": {"all_electron_a_in_HSE06_MHz": -25.0, "VASP's_error_percent": {"HSE06": 43, "r²SCAN": 218, "PBEsol": -30}}, "VASP's_error_in_b_in_HSE06_percent": 1}}, "²⁹Si": {"I": "1/2", "γ/2π_MHz/T": -8.465, "natural_abundance_percent": 4.6832, "tests_on_radicals": {"with s-like spin": {"all_electron_a_in_HSE06_MHz": -416, "VASP's_error_percent": {"HSE06": 1, "r²SCAN": -5, "PBEsol": 2}}, "with pure p spin": {"all_electron_a_in_HSE06_MHz": -145, "VASP's_error_percent": {"HSE06": 3, "r²SCAN": -15, "PBEsol": 8}}, "VASP's_error_in_b_in_HSE06_percent": -1}}, "¹³C": {"I": "1/2", "γ/2π_MHz/T": 10.708, "natural_abundance_percent": 1.07, "tests_on_radicals": {"with s-like spin": {"all_electron_a_in_HSE06_MHz": 288, "VASP's_error_percent": {"HSE06": 1, "r²SCAN": 9, "PBEsol": 5}}, "with pure p spin": {"all_electron_a_in_HSE06_MHz": 83.2, "VASP's_error_percent": {"HSE06": 5, "r²SCAN": 40, "PBEsol": 19}}, "VASP's_error_in_b_in_HSE06_percent": 3}}}, "about_the_shells": "No symmetry was imposed on the runs. The approximate point group has those of the crystal's operations that keep the nearby atoms within 0.07 Å (0.2 Å in a flexible network, if its bonds match), and the main spins and their couplings within 15%, in HSE06 or on a mesh if one was run. Spins and tensors are averaged over it, since the supercell and its k-point often have less symmetry than the defect. Where they split like nuclei by more than that, the group found is too low. A shell is the nuclei of one element that lie about as far from the defect's middle and whose principal values match within about 5% of the largest, by symmetry or by chance. Its values are their mean, and its place, neighbours and axis are those of one of them. Only the defect's own atoms, those with the most spin and the most strongly coupled are given, and none that lies nearly as close to the defect's image in the next cell. The values are for one frozen structure, whose spin can be gathered on fewer atoms than ESR finds. A real centre that hops or tunnels between like distortions shows their average, and one on another of the host's sites may differ.", "approximate_point_group": "C3v", "shells": [{"nucleus": "⁷⁵As", "count": 1, "role": "the defect's own and the one with the most spin in HSE06", "place_Å": "0.00 0.00 -0.93", "neighbours": "3 C at 1.95 Å", "spin_on_each_atom": {"HSE06": 0.225, "DD-PBE0": 0.218, "r²SCAN": 0.222, "PBEsol": 0.202, "PBEsol on the mesh": 0.197}, "spin_in_its_sphere_in_HSE06": {"s": 0.053, "p": 0.122, "d": -0.001}, "isotropic_a_MHz": {"HSE06": 1227, "DD-PBE0": 1179, "r²SCAN": 1233, "PBEsol": 1076, "PBEsol on the mesh": 1093}, "axial_b_MHz": {"HSE06": 91.1, "DD-PBE0": 87.0, "r²SCAN": 90.3, "PBEsol": 76.6, "PBEsol on the mesh": 74.4}, "principal_values_in_HSE06_MHz": [1409, 1136, 1136], "axis_of_b_in_HSE06": "0.00 0.00 1.00", "quadrupole_coupling_eQVzz/h_MHz": {"HSE06": -74.8, "DD-PBE0": -73.7, "r²SCAN": -78.3, "PBEsol": -70.3, "PBEsol on the mesh": -74.9}, "η_in_HSE06": 0.0}, {"nucleus": "²⁹Si", "count": 3, "place_Å": "-1.64 -0.95 1.63", "from_the_nearest_atom_with_the_most_spin_Å": 3.18, "neighbours": "3 C at 1.84 to 1.85 Å", "spin_on_each_atom": {"HSE06": 0.118, "DD-PBE0": 0.114, "r²SCAN": 0.117, "PBEsol": 0.103, "PBEsol on the mesh": 0.108}, "spin_in_its_sphere_in_HSE06": {"s": 0.006, "p": 0.035, "d": 0.003}, "isotropic_a_MHz": {"HSE06": -46.7, "DD-PBE0": -44.9, "r²SCAN": -62.4, "PBEsol": -43.3, "PBEsol on the mesh": -40.8}, "axial_b_MHz": {"HSE06": -12.2, "DD-PBE0": -11.9, "r²SCAN": -12.3, "PBEsol": -10.9, "PBEsol on the mesh": -11.5}, "principal_values_in_HSE06_MHz": [-71.1, -35.3, -33.8], "axis_of_b_in_HSE06": "0.83 0.48 -0.29"}, {"nucleus": "¹³C", "count": 3, "place_Å": "-1.57 -0.91 -1.63", "from_the_nearest_atom_with_the_most_spin_Å": 1.95, "neighbours": "3 Si at 1.89 to 1.90 Å and 1 As at 1.95 Å", "spin_on_each_atom": {"HSE06": 0.048, "DD-PBE0": 0.048, "r²SCAN": 0.049, "PBEsol": 0.049, "PBEsol on the mesh": 0.047}, "spin_in_its_sphere_in_HSE06": {"s": 0.003, "p": 0.024}, "isotropic_a_MHz": {"HSE06": 14.4, "DD-PBE0": 14.1, "r²SCAN": 18.9, "PBEsol": 13.3, "PBEsol on the mesh": 13.1}, "core's_part_of_a_in_HSE06_MHz": -4.92, "axial_b_MHz": {"HSE06": 5.06, "DD-PBE0": 5.14, "r²SCAN": 5.39, "PBEsol": 5.06, "PBEsol on the mesh": 4.86}, "principal_values_in_HSE06_MHz": [24.6, 9.46, 9.28], "axis_of_b_in_HSE06": "0.47 0.27 0.84"}, {"nucleus": "¹³C", "count": 3, "place_Å": "0.00 1.77 3.47", "from_the_nearest_atom_with_the_most_spin_Å": 4.74, "neighbours": "4 Si at 1.84 to 1.91 Å", "spin_on_each_atom": {"HSE06": 0.032, "DD-PBE0": 0.032, "r²SCAN": 0.031, "PBEsol": 0.031, "PBEsol on the mesh": 0.032}, "spin_in_its_sphere_in_HSE06": {"s": 0.002, "p": 0.015}, "isotropic_a_MHz": {"HSE06": 9.87, "DD-PBE0": 8.89, "r²SCAN": 12.7, "PBEsol": 6.69, "PBEsol on the mesh": 6.16}, "core's_part_of_a_in_HSE06_MHz": -3.01, "axial_b_MHz": {"HSE06": 3.27, "DD-PBE0": 3.23, "r²SCAN": 3.32, "PBEsol": 3.06, "PBEsol on the mesh": 3.2}, "principal_values_in_HSE06_MHz": [16.4, 6.61, 6.59], "axis_of_b_in_HSE06": "0.00 0.36 0.93"}, {"nucleus": "²⁹Si", "count": 3, "place_Å": "-1.54 -0.89 -3.53", "from_the_nearest_atom_with_the_most_spin_Å": 3.15, "neighbours": "4 C at 1.87 to 1.90 Å", "spin_on_each_atom": {"HSE06": 0.012, "DD-PBE0": 0.012, "r²SCAN": 0.012, "PBEsol": 0.013, "PBEsol on the mesh": 0.012}, "spin_in_its_sphere_in_HSE06": {"s": 0.001, "p": 0.005, "d": 0.003}, "isotropic_a_MHz": {"HSE06": -10.8, "DD-PBE0": -10.6, "r²SCAN": -11.9, "PBEsol": -10.4, "PBEsol on the mesh": -11.0}, "axial_b_MHz": {"HSE06": -1.93, "DD-PBE0": -1.96, "r²SCAN": -2.0, "PBEsol": -1.97, "PBEsol on the mesh": -1.84}, "principal_values_in_HSE06_MHz": [-14.6, -8.99, -8.67], "axis_of_b_in_HSE06": "-0.12 -0.07 0.99"}, {"nucleus": "²⁹Si", "count": 3, "place_Å": "0.00 3.58 4.09", "from_the_nearest_atom_with_the_most_spin_Å": 6.16, "neighbours": "4 C at 1.88 to 1.91 Å", "spin_on_each_atom": {"HSE06": 0.008, "DD-PBE0": 0.008, "r²SCAN": 0.008, "PBEsol": 0.008, "PBEsol on the mesh": 0.008}, "spin_in_its_sphere_in_HSE06": {"s": 0.001, "p": 0.002, "d": 0.002}, "isotropic_a_MHz": {"HSE06": -10.3, "DD-PBE0": -10.0, "r²SCAN": -10.8, "PBEsol": -9.34, "PBEsol on the mesh": -7.3}, "axial_b_MHz": {"HSE06": -1.0, "DD-PBE0": -0.96, "r²SCAN": -1.03, "PBEsol": -0.85, "PBEsol on the mesh": -0.93}, "principal_values_in_HSE06_MHz": [-12.3, -9.51, -9.11], "axis_of_b_in_HSE06": "0.00 1.00 0.05"}, {"nucleus": "¹³C", "count": 3, "place_Å": "3.08 -1.78 -4.12", "from_the_nearest_atom_with_the_most_spin_Å": 4.78, "neighbours": "4 Si at 1.88 to 1.89 Å", "spin_on_each_atom": {"HSE06": 0.01, "DD-PBE0": 0.011, "r²SCAN": 0.012, "PBEsol": 0.012, "PBEsol on the mesh": 0.011}, "spin_in_its_sphere_in_HSE06": {"s": 0.001, "p": 0.005}, "isotropic_a_MHz": {"HSE06": 5.99, "DD-PBE0": 5.97, "r²SCAN": 7.06, "PBEsol": 6.02, "PBEsol on the mesh": 5.1}, "core's_part_of_a_in_HSE06_MHz": -1.02, "axial_b_MHz": {"HSE06": 1.1, "DD-PBE0": 1.16, "r²SCAN": 1.23, "PBEsol": 1.27, "PBEsol on the mesh": 1.16}, "principal_values_in_HSE06_MHz": [8.2, 4.89, 4.88], "axis_of_b_in_HSE06": "-0.65 0.37 0.66"}, {"nucleus": "²⁹Si", "count": 6, "place_Å": "-4.63 -0.90 1.56", "from_the_nearest_atom_with_the_most_spin_Å": 5.33, "neighbours": "4 C at 1.87 to 1.93 Å", "spin_on_each_atom": {"HSE06": 0.002, "DD-PBE0": 0.002, "r²SCAN": 0.002, "PBEsol": 0.003, "PBEsol on the mesh": 0.003}, "isotropic_a_MHz": {"HSE06": -3.61, "DD-PBE0": -3.63, "r²SCAN": -3.91, "PBEsol": -3.58, "PBEsol on the mesh": -3.15}, "axial_b_MHz": {"HSE06": -0.24, "DD-PBE0": -0.24, "r²SCAN": -0.26, "PBEsol": -0.24, "PBEsol on the mesh": -0.21}, "principal_values_in_HSE06_MHz": [-4.08, -3.4, -3.34], "axis_of_b_in_HSE06": "-0.39 -0.62 0.69"}], "agreement_between_methods": {"about": "Each is against HSE06. The overlap is 1 − Σ|s − s′|/Σ(|s| + |s′|) over all atoms, and is 1 where their spins are the same. The counts and the mean are over the shells above that have a principal value of 5 MHz or more in HSE06, and the mean is of the changes' sizes, in the principal value whose axis lies nearest to that of HSE06's largest.", "DD-PBE0": {"overlap_of_the_atoms'_spins": 0.98, "shells_with_the_same_sign_of_a": "7 of 7", "same_strongest_shell": true, "mean_change_in_the_largest_principal_value_percent": 3}, "r²SCAN": {"overlap_of_the_atoms'_spins": 0.98, "shells_with_the_same_sign_of_a": "7 of 7", "same_strongest_shell": true, "mean_change_in_the_largest_principal_value_percent": 13}, "PBEsol": {"overlap_of_the_atoms'_spins": 0.93, "shells_with_the_same_sign_of_a": "7 of 7", "same_strongest_shell": true, "mean_change_in_the_largest_principal_value_percent": 9}}, "host_crystal": {"space_group": "P6_3mc", "primitive_cell_Å": ["3.0779 0.0000 0.0000", "-1.5390 2.6655 0.0000", "0.0000 0.0000 10.0772"], "supercell_matrix": [[0, 4, 0], [2, -1, -1], [-5, -2, 0]], "nearest_image_Å": 12.3}, "run_times": ["a rough start in PBEsol or PBEsol+U, an HSE06 relaxation, and the couplings in HSE06 and then in the three other methods, and in PBEsol on a mesh, in VASP (159 atoms): 3,584 s on 16 vCPUs (AMD EPYC)."]}